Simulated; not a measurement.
{"formula": "La2NF2", "space_group": "P-3m1", "property": "electric field gradients and quadrupole couplings", "method": {"name": "r²SCAN+rVV10", "program": "dft", "known_error": "In our tests on 74 crystals, 83 quadrupole couplings of various elements lay typically 10% from the measured ones, and within 25% four times in five, though small ones can be far off."}, "notes": ["The gradients are for atoms at rest. Vzz is the tensor's principal value of largest size. A coupling is the size of eQVzz/h, for the isotope's tabulated quadrupole moment Q (Stone, IAEA, INDC(NDS)-0833, 2021)."], "caution": "Some of these results are doubtful; see the notes after them.", "structure": {"cell": {"a": 3.797, "c": 6.767}, "sites": [["La", "2d", "1/3", "2/3", 0.2113], ["N", "1a", 0, 0, 0], ["F", "2d", "1/3", "2/3", 0.6079]], "relaxed_in": "r²SCAN+rVV10", "starting_structure": "a calculated one, made by putting other elements into a structure from the Materials Project or the Crystallography Open Database and relaxing it with the learned potential PET-OMat"}, "values": {"sites": {"La": {"Vzz_1e21_V_per_m2": -0.31, "asymmetry": 0.0, "isotope": "139La", "quadrupole_coupling_size_MHz": 1.54, "highest_NQR_line_MHz": 0.331}, "N": {"Vzz_1e21_V_per_m2": 0.12, "asymmetry": 0.0, "Vzz_axis": "along c", "isotope": "14N", "quadrupole_coupling_size_MHz": 0.061, "highest_NQR_line_MHz": 0.046}, "F": {"Vzz_1e21_V_per_m2": 0.51, "asymmetry": 0.0}}}, "ground_state": {"method": "r²SCAN+rVV10", "program": "dft", "energy_above_hull_meV_per_atom": 80, "magnetic_order": "none"}, "notes_on_the_results": {"notes": ["By Löwdin's projections, N's p orbital along the axis of Vzz holds 1.39 electrons, and the two across it 1.37 each on average. These counts move charge from anions to cations, so they compare only between sites with like neighbours, and to about 0.03 electron. In our tests an imbalance of under 0.2 electron followed the gradient poorly.", "At La and F, a coarser mesh of k-points may change the gradient by up to a quarter, or by 0.04 × 10²¹ V/m² where it is small.", "The remaining notes are on the crystal's structure and ground state.", "The crystal's relaxation moved far from the starting structure.", "The crystal's strongest bonds, judged by their lengths, formed layers before its relaxation, and now form a three-dimensional network."]}, "run_times": {"this_property": ["r²SCAN+rVV10 single point with electric field gradients, 2 runs (5 atoms): 7 s (2,890 k-points) and 10 s (5,808 k-points) on 16 vCPUs (AMD EPYC).", "r²SCAN+rVV10 single point (5 atoms, 1,352 k-points): 15 s on 4 vCPUs (AMD EPYC).", "Together these used 5.5 vCPU-minutes."]}}